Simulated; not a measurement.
{"formula": "La2MnNi3Sb4", "space_group": "P-4m2", "property": "magnetic moments under pressure", "method": {"name": "r²SCAN, from cells of slightly less and more volume with the shape and atoms relaxed, at 0 K", "program": "dft", "known_error": "In our tests of r²SCAN on three strongly magnetic metals, the net moment's fall with pressure was within 12% of the measured one in two of them, but three times too small in YFe₂, and in 29 crystals whose d ln m/d ln V was 1 or more, another meta-GGA found no magnetic order in half, and typically differed by a factor of two in the rest."}, "notes": ["The values leave out spin–orbit coupling.", "The remaining notes are on the crystal's structure and ground state.", "r²SCAN can give a metal moments that are too large, or that the real one lacks, and can choose the wrong order."], "caution": "Some of these results are doubtful; see the notes after them.", "values": {"log_moment_slope_with_log_volume": 0.48, "hydrostatic_bulk_modulus_GPa": 92.5}, "structure": {"cell": {"a": 4.517, "c": 10.313}, "sites": [["La", "2g", 0, 0.5, 0.2523], ["Mn", "1a", 0, 0, 0], ["Ni", "1b", 0.5, 0.5, 0], ["Ni", "2g", 0, 0.5, 0.6152], ["Sb", "1c", 0.5, 0.5, 0.5], ["Sb", "1d", 0, 0, 0.5], ["Sb", "2g", 0, 0.5, 0.862]], "relaxed_in": "r²SCAN", "starting_structure": "a calculated one from the Alexandria database"}, "ground_state": {"method": "r²SCAN", "program": "dft", "energy_above_hull_meV_per_atom": 80, "magnetic_order": "antiferromagnetic"}, "notes_on_the_results": {"notes": ["With 2% less and more volume (steps of 0.02 in ln V), and the shape and atoms relaxed, in the same magnetic order, the pressure changes by +1.94 and −1.76 GPa, which is a bulk modulus of 92.5 GPa. Each 1% of volume changes a by 0.32% and c by 0.36%.", "The integral of the spin density's size, which is 0.45 μB per atom, changes by −0.99% when squeezed and by +0.94% when stretched, so d ln m/d ln V is 0.48.", "Its elastic constants didn't settle whether the structure is mechanically stable, and these results are for it with its symmetry kept."]}, "run_times": {"this_property": ["r²SCAN relaxation in a fixed cell, 5 runs (20 atoms, 243 k-points, spin-polarised): from 94 s (2 steps) to 5.1 min (3 steps) on 16 vCPUs (Intel Xeon), summing to 13 min."]}}